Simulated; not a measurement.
{"formula": "Au2SiBi", "space_group": "R-3m", "property": "electric field gradients and quadrupole couplings", "method": {"name": "r²SCAN", "program": "dft", "known_error": "These runs use's own PAW data, which differ from the ground state's."}, "notes": ["Spin–orbit coupling is left out, which can move the gradients at and beside Au and Bi. In our tests it moved some heavy elements' by next to nothing, and Bi's in Bi₂Se₃ by over half."], "caution": "Some of these results are doubtful; see the notes after them.", "values": {"sites": {"Au": {"Vzz_1e21_V_per_m2": 3.24, "asymmetry": 0.0, "isotope": "197Au", "quadrupole_coupling_size_MHz": 42.9, "highest_NQR_line_MHz": 21.5}, "Si": {"Vzz_1e21_V_per_m2": 2.72, "asymmetry": 0.0}, "Bi": {"Vzz_1e21_V_per_m2": 2.89, "asymmetry": 0.0, "Vzz_axis": "along c", "isotope": "209Bi", "quadrupole_coupling_size_MHz": 29.5, "highest_NQR_line_MHz": 4.92}}}, "structure": {"cell": {"a": 4.011, "c": 18.177}, "sites": [["Au", "6c", 0, 0, 0.2718], ["Si", "3a", 0, 0, 0], ["Bi", "3b", 0, 0, 0.5]], "relaxed_in": "r²SCAN", "starting_structure": "a calculated one from the Alexandria database"}, "ground_state": {"method": "r²SCAN", "program": "dft", "energy_above_hull_meV_per_atom": 94, "magnetic_order": "none"}, "notes_on_the_results": {"notes": ["The gradients are for atoms at rest. Vzz is the tensor's principal value of largest size. A coupling is the size of eQVzz/h, for the isotope's tabulated quadrupole moment Q (Stone, IAEA, INDC(NDS)-0833, 2021, and for Bi arXiv:2503.19488).", "By Löwdin's projections in the DFT code, Bi's p orbital along the axis of Vzz holds 1.02 electrons, and the two across it 1.04 each on average. These counts move charge from anions to cations, so they compare only between sites with like neighbours, and to about 0.03 electron. In our tests an imbalance of under 0.2 electron followed the gradient poorly.", "The gradient at Au is less sure than the known error says. Those of linear gold(I) were 11 to 38% too small, and those of square-planar gold(III) up to 1.9 mm/s off, most of all where the measured one is near zero.", "At Au and Si, a coarser mesh of k-points may change the gradient by up to a quarter, or by 0.04 × 10²¹ V/m² where it is small."]}, "run_times": {"this_property": ["r²SCAN single point with electric field gradients (4 atoms, 12,544 k-points): 4.3 min on 4 vCPUs (Intel Xeon).", "r²SCAN single point with electric field gradients on a coarser k-mesh as a check (4 atoms, 5,324 k-points): 40 s on 4 vCPUs (Intel Xeon).", "r²SCAN single point (4 atoms, 2,704 k-points): 32 s on 4 vCPUs (Intel Xeon).", "Together these used 22 vCPU-minutes."]}}